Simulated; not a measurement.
{"formula": "CuPtF6", "space_group": "Cc", "property": "orbital make-up of the electronic states", "method": {"name": "r²SCAN+U (U = 3 eV on Cu), with Löwdin's projections of the states", "program": "our DFT code", "known_error": "In our tests on eleven compounds of Cr to Ni, VASP's U, which acts on other orbitals than our DFT code's, gave the d states 1 to 9 points more of the valence edge, in one made the lowest empty state another band's, and moved the d states' centre up by up to 0.4 eV and the anion's p down by up to 0.6 in the five where those were compared, while another choice of orbitals often changes a share by 10 to 60% of itself."}, "notes": ["Our DFT code projects the states on free atoms' orbitals, made orthogonal by Löwdin's method, and our own script averages over energy, so counts and shares are approximate.", "A shell's centre is the mean energy of the middle 80% of its filled states, over all its element's atoms, and its marks are the means around their 10% and 90% points. Its count includes its share of the bonds, so a formally empty shell has one too.", "What a shell has below the lowest energy that is counted, as in the 2s bands of N, O and F, is left out, so its count can be short.", "Energies are from the valence-band top, and states are counted down to −12 eV. A shell may have gaps between its marks, so its centre is a mean and needn't be a level. Weight in a distant band can pull a mark far out, and the centre too.", "The U lowers the filled states of the shell that it acts on and raises the empty ones, so these figures depend on its size.", "The shares of the highest filled and the lowest empty state are means over any states that are degenerate with them. Those within 0.3 eV can differ, since a flatter band nearby can outweigh that state.", "The rest of the states lies in shells that aren't named, such as most elements' outer s, or in no orbital, as between the atoms. Most metals' empty p shells aren't projected on, so their neighbours' counts and shares take in part of that weight.", "These states are calculated without spin–orbit coupling, which would split Pt 5d.", "The remaining notes are on the crystal's structure and ground state.", "In our tests on five chlorides and bromides, the gap in r²SCAN with a U was up to 1.5 eV too narrow. We have tested no fluoride, whose gap may be several eV too narrow.", "With spin–orbit coupling a gap in r²SCAN+U is usually too narrow, so it needn't be nearer the real one than the gap without.", "r²SCAN+U can choose the wrong magnetic order, or give one to a crystal that really has none.", "Where Cu is beyond divalent, the gap and the moments can be false: r²SCAN with a U gave both to LaCuO₃, whose films are paramagnetic metals (Wang et al., arXiv:2504.07369, 2025).", "With a U, an order of the d orbitals can distort a crystal far more than it really does."], "caution": "The crystal's structure or ground state is in some doubt; see the notes after the results.", "values": {"filled_shells": {"Cu 3d": {"electrons_per_atom": 9.1, "centre_eV": -3.47, "lower_mark_eV": -5.9, "upper_mark_eV": -1.5}, "Pt 5d": {"electrons_per_atom": 7.4, "centre_eV": -3.22, "lower_mark_eV": -6.8, "upper_mark_eV": -0.2}, "F 2p": {"electrons_per_atom": 5.6, "centre_eV": -3.7, "lower_mark_eV": -6.3, "upper_mark_eV": -1.3}}, "shares_within_0.3_eV_of_the_valence_band_top_percent": {"F 2p": 47, "Pt 5d": 46, "Cu 3d": 5, "the rest": 1}, "shares_within_0.3_eV_of_the_conduction_band_bottom_percent": {"Cu 3d": 66, "F 2p": 17, "Pt 5d": 13, "the rest": 5}, "shares_of_the_highest_filled_state_percent": {"F 2p": 45, "Pt 5d": 39, "Cu 3d": 14, "the rest": 2}, "shares_of_the_lowest_empty_state_percent": {"Cu 3d": 59, "Pt 5d": 19, "F 2p": 17, "the rest": 6}, "other_spins_edge_below_the_valence_band_top_eV": 0.08, "other_spins_edge_above_the_conduction_band_bottom_eV": 0.81, "top_and_bottom_have_opposite_spins": false}, "structure": {"cell": {"a": 4.866, "b": 8.462, "c": 9.293, "beta": 90.56}, "sites": [["Cu", "4a", 0, 0.1689, 0], ["Pt", "4a", 0.0117, 0.4839, 0.2502], ["F", "4a", 0.1694, 0.3192, 0.126], ["F", "4a", 0.1749, 0.3539, 0.6291], ["F", "4a", 0.1897, 0.0118, 0.6285], ["F", "4a", 0.3437, 0.4842, 0.3739], ["F", "4a", 0.3451, 0.1738, 0.8738], ["F", "4a", 0.3576, 0.1467, 0.37]], "relaxed_in": "r²SCAN+U (U = 3 eV on Cu)", "starting_structure": "a calculated one from the Alexandria database"}, "ground_state": {"method": "r²SCAN+U", "program": "our DFT code", "energy_above_hull_meV_per_atom": 0, "magnetic_order": "ferromagnetic"}, "notes_on_the_results": {"notes": ["The remaining notes are on the crystal's structure and ground state.", "The crystal's relaxation began in space group P-31c with 16 atoms in the primitive cell, and didn't keep that symmetry.", "The electrons with a U may settle in several states, and this is the lowest that a search found in this cell."]}, "run_times": {"this_property": ["Our DFT code, r²SCAN+U single point with density of states (16 atoms, 108 k-points, 1,014-point k-mesh for the density of states, spin-polarised): 1.8 min on 16 vCPUs (AMD EPYC)."]}}